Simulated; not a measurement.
{"formula": "KLi2As", "space_group": "Pmmn", "property": "Bader charges", "method": {"name": "r²SCAN, with Bader's analysis of the density", "program": "our DFT code", "known_error": "In our tests on over 100 crystals, our DFT code's and VASP's mean charges of an element differed by 0.01 e in the median, and by about 0.3 e at most, in perchlorates, where our DFT code's match a calculation with all the electrons."}, "notes": ["A Bader charge is not an oxidation state: in a salt it's usually smaller, and in an alloy it also counts how the atoms share the space.", "Our own script averages the atoms' charges, and gives any maximum of the density on a bond between two like atoms of a non-metal or metalloid to those atoms.", "The remaining notes are on the crystal's structure and ground state.", "The gap in r²SCAN is typically 20 to 30% too narrow, by our tests."], "structure": {"origin_choice": 2, "cell": {"a": 4.444, "b": 6.676, "c": 6.271}, "sites": [["K", "2a", 0.25, 0.25, 0.0989], ["Li", "4e", 0.25, 0.0546, 0.596], ["As", "2b", 0.25, 0.75, 0.3385]], "relaxed_in": "r²SCAN", "starting_structure": "a calculated one from the Materials Project"}, "values": {"mean_charges_e": {"K": 0.74, "Li": 0.85, "As": -2.44}, "mean_basin_volumes_Å3": {"K": 25.1, "Li": 4.2, "As": 59.6}}, "ground_state": {"method": "r²SCAN", "program": "our DFT code", "energy_above_hull_meV_per_atom": 0, "magnetic_order": "none"}, "run_times": {"this_property": ["Our DFT code, r²SCAN single point with Bader charges (8 atoms, 192 k-points): 9 s on 4 vCPUs (AMD EPYC)."]}}